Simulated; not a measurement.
{"formula": "C18H14N2", "space_group": "P2_1", "property": "refractive index and optical absorption", "method": {"name": "r²SCAN+rVV10 by independent particles, moved to HSE06's gap, without excitons, local fields, phonons or spin–orbit coupling", "program": "dft", "known_error": "In our tests on three crystals of molecules or rare-gas atoms the refractive index was 6 to 9% too high, partly because their relaxed cells are denser than the measured ones."}, "notes": ["Local fields, which are strong in a molecule or a molecular ion, would lower the index most along its bonds, and can halve the birefringence.", "The onsets rest on HSE06's gap, which is too narrow in such crystals, and leave out excitons, which lower a real edge and so take back much of that error, or reverse it. In our two tests, that gap lay 0.3 and 0.4 eV above the measured edge of absorption.", "Coordinates of k are in the reciprocal axes of the conventional cell.", "The remaining notes are on the crystal's structure and ground state.", "In a crystal of molecules, the gap in r²SCAN+rVV10 was typically 35 to 45% narrower than by G₀W₀ in our tests."], "structure": {"cell": {"a": 7.58, "b": 5.622, "c": 14.154, "beta": 94.07}, "sites": [["C", "2a", 0.0738, 0, 0.1725], ["C", "2a", 0.1071, 0.1385, 0.0943], ["C", "2a", 0.146, 0.1178, 0.624], ["C", "2a", 0.19, 0.1963, 0.4513], ["C", "2a", 0.1962, 0.3523, 0.1108], ["C", "2a", 0.203, 0.2716, 0.2782], ["C", "2a", 0.2174, 0.2607, 0.5456], ["C", "2a", 0.2436, 0.3407, 0.3778], ["C", "2a", 0.2401, -0.007, 0.7914], ["C", "2a", 0.245, 0.4196, 0.203], ["C", "2a", 0.2473, 0.1559, 0.7179], ["C", "2a", 0.3069, 0.474, 0.5685], ["C", "2a", 0.3194, 0.0399, 0.8811], ["C", "2a", 0.3239, 0.559, 0.4026], ["C", "2a", 0.3403, 0.3692, 0.735], ["C", "2a", 0.3551, 0.6247, 0.4964], ["C", "2a", 0.4106, 0.2523, 0.8974], ["C", "2a", 0.4231, 0.4159, 0.8246], ["H", "2a", 0.0055, 0.8306, 0.1631], ["H", "2a", 0.0087, 0.1737, 0.6315], ["H", "2a", 0.0661, 0.0798, 0.0232], ["H", "2a", 0.1219, 0.0311, 0.4332], ["H", "2a", 0.1388, 0.9288, 0.6059], ["H", "2a", 0.1678, 0.8284, 0.7782], ["H", "2a", 0.2279, 0.466, 0.0524], ["H", "2a", 0.3143, 0.5859, 0.216], ["H", "2a", 0.3085, 0.9114, 0.9374], ["H", "2a", 0.3614, 0.6825, 0.3488], ["H", "2a", 0.4253, 0.6782, 0.6749], ["H", "2a", 0.4195, 0.7922, 0.5144], ["H", "2a", 0.4735, 0.2907, 0.9669], ["H", "2a", 0.4962, 0.5804, 0.8365], ["N", "2a", 0.1198, 0.062, 0.2617], ["N", "2a", 0.3484, 0.5331, 0.6622]], "relaxed_in": "r²SCAN+rVV10", "starting_structure": "a measured one from the Crystallography Open Database"}, "values": {"refractive_index_at_long_wavelengths": 1.95, "electronic_permittivity": 3.86, "refractive_index_at_589_nm": 2.07, "refractive_index_at_589_nm_by_polarisation": {"at 6° from a": 1.69, "along b": 1.98, "nearly perpendicular to the ab plane": 2.55}, "birefringence_at_long_wavelengths": 0.622, "birefringence_at_589_nm": 0.861, "abbe_number": 7.6, "onset_of_direct_absorption_at_1_per_μm_eV": 3.16, "onset_above_band_gap_eV": 0.02, "onset_of_direct_absorption_at_10_per_μm_eV": 3.16, "direct_absorption_at_589_nm_per_μm": 0, "efficiency_of_an_ideal_solar_cell_0.5_μm_thick_by_direct_absorption_percent": 3.1}, "ground_state": {"method": "r²SCAN+rVV10", "program": "dft", "energy_above_hull_meV_per_atom": 159, "magnetic_order": "none"}, "notes_on_the_results": {"notes": ["Every transition is moved up by 0.64 eV, which makes the least direct gap 3.16 eV, as in HSE06. That is also its band gap, to within 0.02 eV.", "The transition across r²SCAN+rVV10's least direct gap, at a point near k = (0.33, 0.38, 0), is weak: its Kane energy 2|p|²/m is 0.44 eV, as a mean over polarisations. The first transition at that point whose mean Kane energy is 1 eV or more lies 0.04 eV higher. But absorption is strong just above that gap, so the transition across the least direct gap doesn't describe the edge.", "The polarisations' onsets lie close together: their spread, from where one reaches 1 per μm to where all do, is 0.02 eV.", "Up to 10 eV, the mean ε₂, smoothed by 0.1 eV, has peaks of 7.4 at 3.3 eV, 4.3 at 4.6 eV and 5.3 at 6.0 eV.", "The mean indices, the absorption, its onsets and the efficiency are from n and k averaged over the three principal polarisations, whose permittivities are the eigenvalues of the complex tensor. The electronic permittivity is the mean of those eigenvalues in the static limit, and so needn't be the mean index squared.", "Sunlight (AM1.5G) offers 1.2 mA/cm² above the band gap of 3.14 eV, of which a film 500 nm thick on a mirror, with no reflection at its front, absorbs 1.2. With only the radiative loss of a perfect absorber with that gap, a film's efficiency would be 3.1%."]}, "run_times": {"this_property": ["HSE06 single point with band energies (68 atoms, 18 k-points, bands at 10 k-points): 32 s on 32 vCPUs (AMD EPYC).", "r²SCAN+rVV10 single point with independent-particle optics (68 atoms, 32 k-points, 16-point k-mesh for the optics, 250 bands, k·p interpolation between the k-points): 27 s on 16 vCPUs (AMD EPYC).", "r²SCAN+rVV10 single point with independent-particle optics (68 atoms, 32 k-points, 1 k-point for the optics, 92 empty bands): 24 s on 16 vCPUs (AMD EPYC).", "Together these used 31 vCPU-minutes."]}}